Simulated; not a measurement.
{"formula": "Ag2CrF8", "space_group": "P-1", "property": "infrared spectrum", "method": {"name": "r²SCAN+U (U = 1 eV on Cr), from the harmonic vibrations at Γ and the Born charges, with those charges from Berry phases, and with the electronic permittivity in HSE06", "program": "dft", "known_error": "In our tests of r²SCAN on 200 measured infrared and Raman lines of 41 crystals, half of the frequencies were within 1.6% and nine in ten within 7%, soft ones worst, but no intensity was compared with a measurement; none of those tests was on a magnet or was in r²SCAN+U."}, "notes": ["By symmetry, the optical modes are 15Ag, seen in Raman spectra alone; and 15Au, seen in infrared spectra alone.", "Only a few kinds of bond are examined in naming a mode's motion, so it may also stretch others.", "The lines are at their harmonic, transverse frequencies, and a negative one is imaginary. Stability away from Γ wasn't calculated. Intensities are areas, averaged over directions and for a mole of the formula as it's written. A relative one has the largest as 100, and is null where symmetry forbids the line. Only the main shares of the kinetic energy are given.", "The remaining notes are on the crystal's structure and ground state.", "r²SCAN can choose the wrong magnetic order, or give one to a crystal that really has none."], "caution": "Some of these results are doubtful; see the notes after them.", "structure": {"cell": {"a": 4.219, "b": 5.315, "c": 6.708, "alpha": 68.28, "beta": 90.03, "gamma": 91.8}, "sites": [["Ag", "2i", 0.2291, 0.2916, 0.4131], ["Cr", "1a", 0, 0, 0], ["F", "2i", 0.2525, 0.0986, 0.7564], ["F", "2i", 0.2283, 0.7101, 0.1308], ["F", "2i", 0.2413, 0.2018, 0.1084], ["F", "2i", 0.2692, 0.7044, 0.5711]], "relaxed_in": "r²SCAN", "starting_structure": "a calculated one from the Alexandria database"}, "values": {"infrared_active_lines": 15, "strongest_line_cm-1": null, "as_calculated_for_the_unstable_structure": {"strongest_line_cm-1": 436, "its_intensity_km_per_mol": 1267, "total_intensity_km_per_mol": 4784, "highest_polar_longitudinal_frequency_cm-1": 719, "lines": [{"frequency_cm-1": -64, "symmetry": "Au", "relative_intensity": 23, "raman_active": false, "kinetic_energy": "F 51%, Ag 40%", "motion": "shifts CrF₆ groups"}, {"frequency_cm-1": 52, "symmetry": "Ag", "relative_intensity": null, "raman_active": true, "kinetic_energy": "F 79%, Ag 21%", "motion": "turns CrF₆ groups"}, {"frequency_cm-1": 58, "symmetry": "Ag", "relative_intensity": null, "raman_active": true, "kinetic_energy": "Ag 69%, F 31%"}, {"frequency_cm-1": 69, "symmetry": "Ag", "relative_intensity": null, "raman_active": true, "kinetic_energy": "Ag 81%, F 19%"}, {"frequency_cm-1": 81, "symmetry": "Au", "relative_intensity": 0, "raman_active": false, "kinetic_energy": "F 44%, Ag 34%, Cr 22%", "motion": "shifts CrF₆ groups"}, {"frequency_cm-1": 88, "symmetry": "Ag", "relative_intensity": null, "raman_active": true, "kinetic_energy": "Ag 62%, F 38%"}, {"frequency_cm-1": 124, "symmetry": "Ag", "relative_intensity": null, "raman_active": true, "kinetic_energy": "F 95%", "motion": "turns CrF₆ groups"}, {"frequency_cm-1": 162, "symmetry": "Au", "relative_intensity": 2, "raman_active": false, "kinetic_energy": "F 93%"}, {"frequency_cm-1": 188, "symmetry": "Au", "relative_intensity": 7, "raman_active": false, "kinetic_energy": "F 80%"}, {"frequency_cm-1": 189, "symmetry": "Ag", "relative_intensity": null, "raman_active": true, "kinetic_energy": "F 92%"}, {"frequency_cm-1": 195, "symmetry": "Ag", "relative_intensity": null, "raman_active": true, "kinetic_energy": "F 98%"}, {"frequency_cm-1": 203, "symmetry": "Au", "relative_intensity": 7, "raman_active": false, "kinetic_energy": "F 85%"}, {"frequency_cm-1": 217, "symmetry": "Au", "relative_intensity": 4, "raman_active": false, "kinetic_energy": "F 98%", "motion": "bends CrF₆ groups"}, {"frequency_cm-1": 252, "symmetry": "Ag", "relative_intensity": null, "raman_active": true, "kinetic_energy": "F 69%, Ag 31%"}, {"frequency_cm-1": 264, "symmetry": "Au", "relative_intensity": 6, "raman_active": false, "kinetic_energy": "F 95%", "motion": "bends CrF₆ groups"}, {"frequency_cm-1": 286, "symmetry": "Ag", "relative_intensity": null, "raman_active": true, "kinetic_energy": "F 96%", "motion": "bends CrF₆ groups"}, {"frequency_cm-1": 293, "symmetry": "Au", "relative_intensity": 4, "raman_active": false, "kinetic_energy": "F 67%, Cr 27%", "motion": "bends CrF₆ groups"}, {"frequency_cm-1": 299, "symmetry": "Au", "relative_intensity": 7, "raman_active": false, "kinetic_energy": "F 60%, Cr 29%", "motion": "bends CrF₆ groups"}, {"frequency_cm-1": 313, "symmetry": "Ag", "relative_intensity": null, "raman_active": true, "kinetic_energy": "F 100%", "motion": "bends CrF₆ groups"}, {"frequency_cm-1": 333, "symmetry": "Au", "relative_intensity": 1, "raman_active": false, "kinetic_energy": "F 89%", "motion": "bends CrF₆ groups"}, {"frequency_cm-1": 349, "symmetry": "Ag", "relative_intensity": null, "raman_active": true, "kinetic_energy": "F 99%", "motion": "bends CrF₆ groups"}, {"frequency_cm-1": 359, "symmetry": "Au", "relative_intensity": 4, "raman_active": false, "kinetic_energy": "F 73%, Cr 23%", "motion": "bends CrF₆ groups"}, {"frequency_cm-1": 436, "symmetry": "Au", "relative_intensity": 100, "raman_active": false, "kinetic_energy": "F 86%", "motion": "stretches Ag–F"}, {"frequency_cm-1": 438, "symmetry": "Ag", "relative_intensity": null, "raman_active": true, "kinetic_energy": "F 86%", "motion": "stretches Ag–F"}, {"frequency_cm-1": 463, "symmetry": "Ag", "relative_intensity": null, "raman_active": true, "kinetic_energy": "F 100%", "motion": "stretches Cr–F antisymmetrically"}, {"frequency_cm-1": 489, "symmetry": "Ag", "relative_intensity": null, "raman_active": true, "kinetic_energy": "F 99%", "motion": "stretches Cr–F antisymmetrically"}, {"frequency_cm-1": 530, "symmetry": "Au", "relative_intensity": 39, "raman_active": false, "kinetic_energy": "F 57%, Cr 43%", "motion": "stretches Cr–F antisymmetrically"}, {"frequency_cm-1": 576, "symmetry": "Au", "relative_intensity": 97, "raman_active": false, "kinetic_energy": "F 55%, Cr 44%", "motion": "stretches Cr–F antisymmetrically"}, {"frequency_cm-1": 593, "symmetry": "Ag", "relative_intensity": null, "raman_active": true, "kinetic_energy": "F 100%", "motion": "stretches Cr–F"}, {"frequency_cm-1": 623, "symmetry": "Au", "relative_intensity": 75, "raman_active": false, "kinetic_energy": "F 59%, Cr 41%", "motion": "stretches Cr–F antisymmetrically"}]}}, "ground_state": {"method": "r²SCAN", "program": "dft", "energy_above_hull_meV_per_atom": 55, "magnetic_order": "antiferromagnetic"}, "notes_on_the_results": {"notes": ["In r²SCAN the gap is under 0.3 eV, so the crystal was relaxed again in r²SCAN+U, with a U of 1 eV on Cr. These results are for that crystal, and the structure that is given is the one from which it began. The new cell is 0.1% smaller, and its gap on the k-mesh is 0.37 eV. In our tests HSE06's electronic permittivity was 5% below the measured one in MnO, and 7 to 25% below PBEsol+U's in four oxides.", "The second strongest line, at 576 cm⁻¹, is 97% as strong as the strongest, so a small error could make them change places. No line or strength counts as a value, since the structure is unstable.", "The Born charges, as means over directions and each element's atoms, are 2.94 for Ag, 3.96 for Cr and −1.23 for F. A line's dipole needn't follow from the mean Born charges, since their principal values run from 2.28 to 3.68 for Ag, from 2.72 to 5.26 for Cr and from −3.14 to −0.29 for F.", "An imaginary frequency means that in r²SCAN+U the crystal would distort along that vibration. Moving the atoms along the vibration at 64i cm⁻¹ would lower the space group to P1.", "The remaining notes are on the crystal's structure and ground state.", "Without a U, the gap in r²SCAN of a compound with moments on an open d shell can be several times too narrow."]}, "run_times": {"this_property": ["r²SCAN+U single point, 6 runs (22 atoms, spin-polarised): from 6 s (3×3×3 k-mesh, light settings) to 58 s (192 k-points) on 16 vCPUs, summing to 2.1 min.", "r²SCAN+U search for the lowest filling of the orbitals, 2 runs (22 atoms, 12 k-points, spin-polarised, light settings): 17 s to 2.1 min each on 4 vCPUs (AMD EPYC).", "r²SCAN+U relaxation (22 atoms, 80 k-points, spin-polarised, 9 steps): 26 s on 16 vCPUs (AMD EPYC).", "r²SCAN+U single point with band energies, 3 runs (22 atoms, 150 k-points, spin-polarised): from 22 s (bands at 30 k-points) to 2.2 min (bands at 279 k-points) on 16 vCPUs, summing to 3.3 min.", "r²SCAN+U finite-difference Γ-point phonons with their ground state (22 atoms, 150 k-points, spin-polarised): 16 min on 16 vCPUs (AMD EPYC).", "r²SCAN+U single point with Berry-phase polarisation, 34 runs (22 atoms, 6×6×6 k-mesh, spin-polarised): 32 s to 3.2 min each on 16 vCPUs, summing to 50 min.", "HSE06 single point (22 atoms, 36 k-points, spin-polarised): 9.6 min on 16 vCPUs (AMD EPYC).", "HSE06 DFPT permittivity and Born charges with their ground state (22 atoms, 36 k-points, further k-points of its own for the field's response, spin-polarised): 11 min on 32 vCPUs (AMD EPYC).", "Together these used 28 vCPU-hours."]}}